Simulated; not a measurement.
{"formula": "Ba2YCu3O6F", "space_group": "Pmmm", "property": "Bader charges", "method": {"name": "r²SCAN+U (U = 3 eV on Cu), with Bader's analysis of the density", "program": "our DFT code", "known_error": "In our tests on over 100 crystals, our DFT code's and VASP's mean charges of an element differed by 0.01 e in the median, and by about 0.3 e at most, in perchlorates, where our DFT code's match a calculation with all the electrons."}, "notes": ["A Bader charge is not an oxidation state: in a salt it's usually smaller, and in an alloy it also counts how the atoms share the space.", "Our own script averages the atoms' charges, and gives any maximum of the density on a bond between two like atoms of a non-metal or metalloid to those atoms.", "The remaining notes are on the crystal's structure and ground state.", "In our tests on ten oxides and oxychlorides of divalent Cu, the gap in r²SCAN with a U missed measured ones by 0.4 eV on average, and was from 1.0 too narrow to 0.4 too wide.", "r²SCAN+U can choose the wrong magnetic order, or give one to a crystal that really has none."], "structure": {"cell": {"a": 3.808, "b": 3.944, "c": 11.876}, "sites": [["Ba", "2q", 0, 0, 0.3037], ["Y", "1a", 0, 0, 0], ["Cu", "1h", 0.5, 0.5, 0.5], ["Cu", "2t", 0.5, 0.5, 0.1385], ["O", "2r", 0, 0.5, 0.1191], ["O", "2s", 0.5, 0, 0.1212], ["O", "2t", 0.5, 0.5, 0.3436], ["F", "1d", 0.5, 0, 0.5]], "relaxed_in": "r²SCAN+U (U = 3 eV on Cu)", "starting_structure": "a calculated one from the Alexandria database"}, "values": {"mean_charges_e": {"Ba": 1.57, "Y": 2.24, "Cu": 1.09, "O": -1.31, "F": -0.78}, "mean_basin_volumes_Å3": {"Ba": 22.6, "Y": 11.9, "Cu": 11.0, "O": 12.6, "F": 12.6}}, "ground_state": {"method": "r²SCAN+U", "program": "our DFT code", "energy_above_hull_meV_per_atom": 64, "magnetic_order": "antiferromagnetic"}, "run_times": {"this_property": ["Our DFT code, r²SCAN+U single point with Bader charges (26 atoms, 100 k-points, spin-polarised): 35 s on 16 vCPUs (AMD EPYC)."]}}